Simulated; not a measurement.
{"formula": "ZnSnSb1.25As0.75", "space_group": "I-42d", "property": "random alloy", "of": {"alloy": "ZnSn(Sb1-xAsx)2", "x": 0.375}, "method": {"name": "r²SCAN+rVV10 on a special quasirandom cell of 96 atoms, at 0 K and without the entropy of mixing; the gap is HSE06's without spin–orbit coupling, self-consistent on one k-point, plus what a dense mesh adds in the end members, and with degenerate band edges averaged", "program": "The DFT code, and icet 4.0 for the arrangement", "known_error": "In our tests on 14 alloys of tetrahedral semiconductors, the gap (with spin–orbit coupling, where that was calculated) was on average 0.2 eV narrower than the measured one (mostly at low temperature); outside the nitrides the bowing was on average 0.1 eV off, and usually too small; and six alloys' interaction parameters lay on average 0.03 eV from those fitted to phase diagrams, usually above."}, "notes": ["The distances are means over each shared site's 4 nearest atoms.", "Coordinates of k are in the reciprocal axes of the conventional cell."], "structure": {"cell": {"a": 6.114, "c": 12.276}, "sites": [["Zn", "4a", 0, 0, 0], ["Sn", "4b", 0, 0, 0.5], [{"Sb": 0.625, "As": 0.375}, "8d", 0.2242, 0.25, 0.125]], "relaxed_in": "r²SCAN+rVV10", "starting_structure": "one between the relaxed ZnSnSb2 and ZnSnAs2, both begun in the structure of ZnSnSb2, which is a calculated one from the Materials Project"}, "values": {"band_gap_eV": 0.34, "band_gap_with_spin_orbit_eV": 0.17, "gap_type": "direct", "valence_top_at": "Γ", "conduction_bottom_at": "Γ", "gaps_to_the_conduction_edge_at_other_points_eV": {"zone-boundary point k = (0.5, 0.5, 0)": 0.9}, "bowing_at_this_x_eV": 1.32, "end_members_gaps_in_this_structure_eV": {"ZnSnSb2": 0.58, "ZnSnAs2": 0.76}, "mixing_energy_meV_per_atom": 19.0, "interaction_parameter_eV_per_shared_site": 0.162, "formation_energy_eV_per_atom": -0.126, "density_g_per_cm3": 5.68, "volume_Å3_per_atom": 28.69, "volume_above_vegards_law_percent": 0.1, "mean_nearest_neighbour_distances_Å": {"Zn–Sb": 2.62, "Zn–As": 2.48, "Sn–Sb": 2.8, "Sn–As": 2.65}}, "ground_state": {"method": "r²SCAN+rVV10", "program": "dft", "energy_above_hull_meV_per_atom": 19}, "notes_on_the_results": {"notes": ["The gap with spin–orbit coupling is HSE06's, less the 0.17 eV by which the coupling raises the valence top in r²SCAN+rVV10 in this cell.", "The structure is the supercell's average, in ZnSnSb2's symmetry, and the atoms lie up to 0.30 Å from its sites. A learned potential took the relaxation's first steps, and DFT finished it.", "The formation energy is relative to hcp Zn, grey Sn, rhombohedral Sb and grey As."]}, "run_times": {"this_property": ["r²SCAN+rVV10 single point, 6 runs (8 atoms): from 6 s (75 k-points, light settings) to 13 s (6×6×6 k-mesh) on 4 vCPUs (AMD EPYC), summing to 54 s.", "r²SCAN+rVV10 relaxation (8 atoms, 75 k-points, 5 steps): 12 s on 4 vCPUs (AMD EPYC).", "r²SCAN+rVV10 single point with band energies, 4 runs (8 atoms, 5×5×5 k-mesh): from 10 s (bands at 10 k-points) to 19 s (bands at 61 k-points) on 4 vCPUs (AMD EPYC), summing to 50 s.", "r²SCAN+rVV10+SOC single point with band energies (8 atoms, 75 k-points, bands at 8 k-points): 11 s on 16 vCPUs (AMD EPYC).", "r²SCAN+rVV10+SOC single point with density of states (8 atoms, 75 k-points, 600-point k-mesh for the density of states): 2.5 min on 4 vCPUs (Intel Xeon 6975P-C).", "The learned potential PET-MAD, first guess at the structure, which DFT may not use (8 atoms): 8 s on 4 vCPUs (AMD EPYC).", "r²SCAN+rVV10 single point, 7 runs (8 atoms): from 7 s (75 k-points, light settings) to 18 s (96 k-points) on 4 vCPUs (AMD EPYC), summing to 87 s.", "r²SCAN+rVV10 relaxation (8 atoms, 5×5×5 k-mesh, 5 steps): 16 s on 4 vCPUs (AMD EPYC).", "r²SCAN+rVV10 relaxation (96 atoms, 2×2×2 k-mesh, 5 steps): 3.0 min on 16 vCPUs (AMD EPYC).", "r²SCAN+rVV10 single point with band energies, 4 runs (8 atoms): from 8 s (147 k-points, bands at 3 k-points) to 18 s (147 k-points, bands at 70 k-points) on 4 vCPUs (AMD EPYC), summing to 47 s.", "r²SCAN+rVV10 single point with band energies (96 atoms, 1 k-point, bands at 3 k-points): 39 s on 16 vCPUs (AMD EPYC).", "The learned potential PET-MAD, relaxations of the shaken end members, with the choice of their supercell (96 atoms): 66 s on 4 vCPUs (AMD EPYC).", "HSE06 single point with band energies, 4 runs (8 atoms, bands at 4 k-points): from 19 s (12 k-points) to 37 s (75 k-points) on 16 vCPUs (AMD EPYC), summing to 1.7 min.", "icet and the learned potential PET-MAD, search for a special quasirandom structure, and its relaxation to start DFT from (96 atoms): 63 s on 4 vCPUs (AMD EPYC).", "r²SCAN+rVV10+SOC single point with band energies, 2 runs (8 atoms, 12 k-points, bands at 4 k-points): 20 to 29 s each on 4 vCPUs (AMD EPYC).", "r²SCAN+rVV10+SOC single point with band energies (96 atoms, 1 k-point, bands at 1 k-point): 2.4 min on 16 vCPUs (AMD EPYC).", "HSE06 single point with unfolded bands (96 atoms, 1 k-point, bands at 2 k-points): 53 min on 32 vCPUs (AMD EPYC).", "Together these used 31 vCPU-hours.", "Of these, the runs added for a random alloy's supercell (methods run: r²SCAN+rVV10, a learned potential, HSE06, r²SCAN+rVV10+SOC) used 31 vCPU-hours.", "A calculation may also rest on runs that weren't added for it.", "Its runs, timed or not, include those on its pure end members."]}}